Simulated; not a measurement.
{"formula": "FeTa2S6", "space_group": "Cm", "property": "dielectric response", "method": {"name": "r²SCAN perturbation theory for the field, and r²SCAN+rVV10 finite displacements for the vibrations, at 0 K", "program": "dft", "known_error": "In our tests against measurements, in r²SCAN, electronic permittivities over 5, in transition metals' compounds, were typically 16% too high (12 crystals), and static ones under 20 in those compounds were 13% off (10, mostly measured at room temperature)."}, "notes": ["In our tests on crystals that have gaps under 1.5 eV and no Pb or Bi, the electronic permittivity was up to 40% off.", "The indices and the reflectance, at normal incidence, hold well below the gap and above the vibrations, and the polarisability is by Clausius and Mossotti's relation. A single permittivity is a mean over directions, and the single index and the reflectance follow from the mean electronic permittivity. The principal indices are listed lowest first, and the birefringence is their spread.", "Tensors have x along a and y in the plane of a and b, and a Born tensor is that of the atom at its site's listed position, with a row for each direction of the field. An element's sites are numbered in the structure's order.", "The listed frequencies are harmonic, at Γ and transverse, with each degenerate set given once. Stability away from Γ wasn't calculated.", "The static permittivity is for a cell that keeps its shape, so it leaves out any part from a piezoelectric strain.", "The values leave out spin–orbit coupling.", "The remaining notes are on the crystal's structure and ground state.", "The gap in r²SCAN+rVV10 is typically 20 to 30% too narrow, by our tests."], "caution": "Some of these results are doubtful; see the notes after them.", "structure": {"cell": {"a": 5.59, "b": 9.678, "c": 6.384, "beta": 106.78}, "sites": [["Fe", "2a", 0, 0, 0], ["Ta", "4b", -0.0003, 0.3333, 0.0004], ["S", "2a", 0.6031, 0, 0.7535], ["S", "2a", 0.7646, 0, 0.2456], ["S", "4b", 0.0765, 0.1582, 0.754], ["S", "4b", 0.2392, 0.1582, 0.2468]], "relaxed_in": "r²SCAN+rVV10", "starting_structure": "a calculated one, made by putting other elements into a structure from the Materials Project or the Crystallography Open Database and relaxing it with the learned potential PET-OMat"}, "values": {"static_permittivity": 14.3, "electronic_permittivity": 11.7, "ionic_permittivity": 2.56, "refractive_index": 3.43, "principal_refractive_indices": [2.497, 3.806, 3.81], "birefringence": 1.313, "reflectance_below_the_gap": 0.301, "electronic_polarisability_Å3_per_formula_unit": 30.9, "static_permittivity_tensor": [[18.2, 0, 0.01], [0, 18.2, 0], [0.01, 0, 6.48]], "electronic_permittivity_tensor": [[14.5, 0, 0.01], [0, 14.5, 0], [0.01, 0, 6.23]], "born_charges_e": [{"site": "Fe", "mean": -3.73, "tensor": [[-4.9, 0, -0.01], [0, -4.84, 0], [0, 0, -1.45]]}, {"site": "Ta", "mean": 2.45, "tensor": [[3.15, -1.74, 0.04], [1.76, 3.12, 0.03], [0.01, 0, 1.1]]}, {"site": "S1", "mean": -0.2, "tensor": [[-0.08, 0, 0.57], [0, -0.39, 0], [0.28, 0, -0.12]]}, {"site": "S2", "mean": -0.17, "tensor": [[-0.04, 0, -0.55], [0, -0.4, 0], [-0.3, 0, -0.06]]}, {"site": "S3", "mean": -0.21, "tensor": [[-0.33, 0.15, -0.29], [0.16, -0.16, -0.41], [-0.14, -0.18, -0.15]]}, {"site": "S4", "mean": -0.19, "tensor": [[-0.31, 0.17, 0.24], [0.12, -0.14, 0.47], [0.14, 0.26, -0.13]]}], "infrared_active_frequencies_cm-1": [108, 152, 153, 181, 181, 197, 241, 243, 299, 303, 303, 310, 334, 334, 337, 338, 340, 343, 343, 347, 393, 396, 404, 414], "permittivity_that_each_adds": [0.0, 0.02, 0.02, 0.97, 0.97, 0.04, 0.0, 0.0, 0.0, 0.0, 0.0, 0.0, 0.22, 0.21, 0.01, 0.0, 0.01, 0.02, 0.01, 0.04, 0.01, 0.01, 0.0, 0.0], "other_optical_frequencies_cm-1": [], "highest_polar_longitudinal_frequency_cm-1": 414}, "ground_state": {"method": "r²SCAN+rVV10", "program": "dft", "energy_above_hull_meV_per_atom": 42, "magnetic_order": "none"}, "notes_on_the_results": {"notes": ["Light that passes straight through the layers has indices of 3.806 and 3.810, which differ by 0.004. The least direct gap is only 1.47 eV in r²SCAN+rVV10, whose gaps are usually too narrow, so the electronic permittivity and the figures that grow with it may be too large. In our tests r²SCAN's ε∞ was 7% above measurement in GaAs, but 29% in Cu₂O, whose band edge has d states.", "For a field straight across the layers the static permittivity is 6.48. Of the 2.56 that the ions add to the mean permittivity, 0.97 comes from the vibration at 181 cm⁻¹ (kinetic energy 43% Fe, 33% S and 24% Ta), 0.97 from that at 181 cm⁻¹ (43% Fe, 33% S and 24% Ta) and 0.22 from that at 334 cm⁻¹ (70% S and 26% Fe). The polar vibrations' mean frequency, weighted by what each adds and taken over inverse squares, is 197 cm⁻¹.", "The lowest optical vibration's kinetic energy is 85% Ta and 15% S, and the highest one's 100% S."]}, "run_times": {"this_property": ["r²SCAN+rVV10 finite-difference Γ-point phonons with their ground state (9 atoms, 180 k-points): 87 s on 16 vCPUs (AMD EPYC).", "r²SCAN DFPT permittivity and Born charges with their ground state (9 atoms, 180 k-points, further k-points of its own for the field's response): 31 s on 16 vCPUs (AMD EPYC).", "Together these used 31 vCPU-minutes."]}}